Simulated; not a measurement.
{"formula": "ZnIn5Ga", "space_group": "C2/c", "property": "relaxed structure and formation energy", "method": {"name": "r²SCAN", "program": "dft", "known_error": "On alloys and other crystals with few anions or none in our tests, it missed measured formation enthalpies by 0.05 eV per atom and volumes by 1.5% on average. Its competing phases and elements may have used any of our builds. Put on one zero, their energies agreed within 0.13 meV per atom in nine of ten, but about one magnetic run in fifty ended in another state."}, "notes": ["The hull is built from a list of measured and predicted phases of these elements, in the same method. Most of those were relaxed by a learned potential and then loosely by DFT, which in a few left the potential's cell as it was.", "The states at the Fermi level are averaged over about 0.1 eV.", "A label such as In1 counts that element's sites, in the structure's order.", "The formation energy is relative to hcp Zn, tetragonal In and α-Ga.", "Our list of phases has no other structure of this formula, so none was compared."], "values": {"formation_energy_eV_per_atom": 0.07, "energy_above_hull_meV_per_atom": 84, "cohesive_energy_eV_per_atom": 2.26, "band_gap_eV": 0.0, "states_at_fermi_level_per_eV_per_atom": 0.4, "unenhanced_sommerfeld_coefficient_mJ_per_K2_per_mol_of_atoms": 0.94, "density_g_per_cm3": 7.01, "volume_Å3_per_atom": 24.01, "magnetic_order": "none", "dimensions_of_bonding": 3, "is_polar": false, "nearest_neighbours_Å": {"Zn–Ga": 2.67, "Zn–In": 2.8, "In–Ga": 3.02}, "neighbours": {"Zn": "2 Ga at 2.67 Å and 5 In (1 at 2.80, 2 at 2.85 and 2 at 3.37 Å)", "In1": "1 Zn at 2.80 Å and 8 In (4 at 3.18, 2 at 3.22 and 2 at 3.31 Å)", "In2": "2 Ga at 3.03 and 3.47 Å, 8 In at 3.05 to 3.70 Å and 2 Zn at 3.58 and 3.62 Å", "In3": "2 Zn at 2.85 and 3.37 Å, 1 Ga at 3.02 Å and 7 In (6 at 3.11 to 3.29 and 1 at 3.70 Å) [1 more Ga at 3.51 Å]", "Ga": "2 Zn at 2.67 Å (180° apart) and 8 In (4 at 3.02 to 3.03 and 4 at 3.47 to 3.51 Å)"}, "lowest_mixture_of_other_formulas": [{"formula": "In", "space_group": "Cmce", "share_of_atoms": 0.714, "formation_energy_eV_per_atom": -0.019, "lies_below_the_elements_reference": true, "structure_is_by_analogy": true}, {"formula": "Ga", "share_of_atoms": 0.143}, {"formula": "Zn", "share_of_atoms": 0.143}], "energy_above_that_mixture_meV_per_atom": 84}, "structure": {"cell": {"a": 9.07, "b": 7.097, "c": 10.657, "beta": 101.47}, "sites": [["Zn", "4e", 0, 0.032, 0.25], ["In", "4e", 0, 0.638, 0.25], ["In", "8f", 0.1491, 0.3802, 0.0598], ["In", "8f", 0.2227, 0.3032, 0.3557], ["Ga", "4a", 0, 0, 0]], "relaxed_in": "r²SCAN", "before_relaxation": {"source": "a calculated one from the Alexandria database", "space_group": "C2/c", "cell": {"a": 8.869, "b": 7.29, "c": 10.853, "beta": 97.52}, "sites": [["Zn", "4e", 0, 0.0536, 0.25], ["In", "4e", 0, 0.6635, 0.25], ["In", "8f", 0.1481, 0.3756, 0.0695], ["In", "8f", 0.2154, 0.3213, 0.3631], ["Ga", "4a", 0, 0, 0]]}}, "notes_on_the_results": {"notes": ["DFT reaches this structure both by itself and after a learned potential has taken the relaxation's first steps. No distortion of lower symmetry was looked for, except any that an order of spins or orbitals brings, so the crystal may be unstable against one.", "No moments survive from a start with parallel spins."]}, "run_times": {"relaxation_and_ground_state": ["The learned potential PET-MAD, first guess at the structure, which DFT may not use (14 atoms): 18 s on 4 vCPUs (AMD EPYC).", "r²SCAN single point, 3 runs (14 atoms): from 25 s (108 k-points, light settings) to 50 s (30 k-points, spin-polarised) on 4 vCPUs (Intel Xeon), summing to 1.7 min.", "r²SCAN single point, 2 runs (14 atoms): 6 s (108 k-points, spin-polarised, light settings) and 8 s (300 k-points) on 16 vCPUs (AMD EPYC).", "r²SCAN relaxation, 4 runs (14 atoms): from 8 s (48 k-points, 9 steps) to 37 s (300 k-points, 13 steps) on 16 vCPUs, summing to 76 s.", "r²SCAN single point with band energies (14 atoms, 147 k-points, bands at 191 k-points): 14 s on 16 vCPUs (AMD EPYC).", "Together these used 36 vCPU-minutes."]}}